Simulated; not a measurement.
{"formula": "C2H10AlN", "space_group": "P2_1/c", "property": "relaxed structure and formation energy", "method": {"name": "r²SCAN+rVV10", "program": "dft", "known_error": "On molecular and organic crystals with hydrogen in our tests, none with a Hubbard U, it put 14 formation energies 0.1 eV per atom below their measured enthalpies, and made volumes 5% too small, on average. Its competing phases and elements may have used any of our builds. Put on one zero, their energies agreed within 0.13 meV per atom in nine of ten, but about one magnetic run in fifty ended in another state."}, "notes": ["The hull is built from a list of measured and predicted phases of these elements, in the same method. Most of those were relaxed by a learned potential and then loosely by DFT, which in a few left the potential's cell as it was.", "The formation energy leaves out zero-point energy, which matters with so much hydrogen, and in our tests those of compounds rich in N–H bonds lay 0.06 to 0.19 eV per atom below their measured enthalpies.", "The cohesive energy is relative to free atoms, and not to free molecules.", "An organic compound can lie far above the hull and still keep, since its bonds change only over high barriers.", "The groups are judged by their atoms' distances, and leave out bonds to metals.", "A label such as H1 counts that element's sites, in the structure's order.", "Our list of phases has no other structure of this formula, so none was compared.", "In a crystal of molecules, the gap in r²SCAN+rVV10 was typically 35 to 45% narrower than by G₀W₀ in our tests."], "structure": {"cell": {"a": 8.412, "b": 5.659, "c": 10.906, "beta": 104.49}, "sites": [["N", "4e", 0.2287, 0.1789, 0.3276], ["H", "4e", -0.0004, 0.187, 0.4571], ["H", "4e", 0.0608, 0.7276, 0.8362], ["H", "4e", 0.1281, 0.2545, 0.2667], ["H", "4e", 0.2674, 0.0376, 0.9566], ["H", "4e", 0.2342, 0.5882, 0.694], ["H", "4e", 0.2907, 0.5656, 0.0534], ["H", "4e", 0.3671, 0.0063, 0.8319], ["H", "4e", 0.3622, 0.1599, 0.1867], ["H", "4e", 0.4443, 0.2112, 0.9566], ["H", "4e", 0.4208, 0.5467, 0.8125], ["Al", "4e", 0.1273, 0.5274, 0.9412], ["C", "4e", 0.3332, 0.3683, 0.3974], ["C", "4e", 0.3165, 0.0426, 0.2499]], "relaxed_in": "r²SCAN+rVV10", "before_relaxation": {"source": "a measured one from the Crystallography Open Database", "space_group": "P2_1/c", "cell": {"a": 8.559, "b": 6.034, "c": 11.022, "beta": 105.97}, "sites": [["N", "4e", 0.2242, 0.1533, 0.3207], ["H", "4e", 0.0022, 0.158, 0.4451], ["H", "4e", 0.0605, 0.7157, 0.8486], ["H", "4e", 0.1412, 0.192, 0.2671], ["H", "4e", 0.2489, 0.0613, 0.9201], ["H", "4e", 0.2523, 0.6004, 0.7088], ["H", "4e", 0.2856, 0.543, 0.0498], ["H", "4e", 0.3489, 0.0636, 0.8169], ["H", "4e", 0.3589, 0.1126, 0.1977], ["H", "4e", 0.4141, 0.2001, 0.9454], ["H", "4e", 0.4136, 0.5455, 0.8186], ["Al", "4e", 0.1283, 0.5223, 0.9398], ["C", "4e", 0.3167, 0.3483, 0.3808], ["C", "4e", 0.3203, 0.0188, 0.2561]]}}, "values": {"formation_energy_eV_per_atom": -0.157, "energy_above_hull_meV_per_atom": 267, "cohesive_energy_eV_per_atom": 3.54, "band_gap_eV": 5.45, "gap_is_direct": true, "least_direct_gap_eV": 5.45, "density_g_per_cm3": 0.99, "volume_Å3_per_atom": 8.97, "magnetic_order": "none", "covalent_groups_of_non_metals_per_formula_unit": {"C2H7N": 1}, "dimensions_of_bonding": 0, "is_polar": false, "nearest_neighbours_Å": {"N–H": 1.03, "H–C": 1.09, "H–Al": 1.61}, "neighbours": {"N": "1 H at 1.03 Å, 2 C at 1.47 Å (C–N–C 111°) and 1 Al at 2.04 Å", "H1": "2 Al at 1.66 and 1.94 Å (101° apart)", "H2 and H6": "1 Al at 1.61 Å", "H3": "1 N at 1.03 Å", "H4, H5, H7, H8, H9 and H10": "1 C at 1.09 Å", "Al": "4 H (2 at 1.61, 1 at 1.66 and 1 at 1.94 Å) and 1 N at 2.04 Å [AlH₄N trigonal bipyramid]", "C1 and C2": "3 H at 1.09 Å and 1 N at 1.47 Å"}, "shortest_distances_of_other_pairs_Å": {"Al–Al": 2.78}, "lowest_mixture_of_other_formulas": [{"formula": "CH4", "space_group": "I-43m", "share_of_atoms": 0.714, "formation_energy_eV_per_atom": -0.258, "structure_is_from": "the Materials Project"}, {"formula": "H2", "space_group": "I4/mmm", "share_of_atoms": 0.143, "formation_energy_eV_per_atom": -0.004, "structure_is_from": "the Materials Project"}, {"formula": "AlN", "space_group": "P6_3mc", "share_of_atoms": 0.143, "formation_energy_eV_per_atom": -1.678, "structure_is_from": "the Materials Project"}], "energy_above_that_mixture_meV_per_atom": 267}, "measured": ["The calculation began from the structure of COD 7010704 (Tang et al., Journal of the Chemical Society Dalton Transactions, 2001, doi:10.1039/b102667b).", "Measured: volume 9.77 Å³/atom (150 K, diffraction)."], "notes_on_the_results": {"notes": ["DFT reaches this structure both by itself and after a learned potential has taken the relaxation's first steps. No distortion of lower symmetry was looked for, except any that an order of spins or orbitals brings, so the crystal may be unstable against one.", "Its volume ends 8% smaller and its cell's b ends 6% shorter than in the measured structure from which it began. The calculation leaves out thermal and zero-point expansion.", "The strongest bonds, judged by their lengths, form separate Al₂C₄N₂H₂₀ groups, and the shortest contact between those is H–H at 1.70 Å. Between atoms other than H it is C–C at 3.46 Å.", "The formation energy is relative to N₂ molecules, H₂ molecules, fcc Al and graphite.", "The relaxed crystal is itself among the listed phases, and the Materials Project or the COD lists a sample in its space group.", "No moments survive from a start with parallel spins.", "The band gap is direct, at Γ."]}, "run_times": {"relaxation_and_ground_state": ["The learned potential PET-MAD, first guess at the structure, which DFT may not use (56 atoms): 28 s on 4 vCPUs (AMD EPYC).", "r²SCAN+rVV10 single point, 2 runs (56 atoms, spin-polarised): 8 s (24 k-points) and 11 s (18 k-points) on 16 vCPUs (AMD EPYC).", "r²SCAN+rVV10 relaxation, 5 runs (56 atoms): from 8 s (24 k-points, 2 steps) to 22 s (18 k-points, 13 steps) on 16 vCPUs (AMD EPYC), summing to 72 s.", "r²SCAN+rVV10 single point with band energies, 2 runs (56 atoms, 24 k-points): 7 s (bands at 5 k-points) and 11 s (bands at 60 k-points) on 16 vCPUs (AMD EPYC).", "Together these used 31 vCPU-minutes."]}}